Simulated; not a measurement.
{"material": "Pm-3m ScAl₃(100) on Fd-3m NdPt₂(100)", "family": "joints between two conductors", "design": {"substrate": "NdPt2", "film": "ScAl3", "fit": 1}, "method": "One abrupt interface between two stoichiometric slabs in vacuum, at 0 K, with the film strained to the substrate. Indices are on the axes of each space group's standard setting. Each crystal was relaxed beforehand in r²SCAN+rVV10 in VASP. The learned potential PET-MAD ranked its faces and endings, and with D3 chose the arrangement, and but for magnetic metals and some other magnets set the film's thinning and inner displacements and each slab's far face, which DFT holds as they are. r²SCAN+rVV10 in our DFT code (PAW, 480 eV, dipole correction) relaxed up to 6 Å on each side of the interface, and the same atoms of each slab alone, for up to three pairs of endings. The values are those of the pair with the highest work of separation less the cost of its two cuts, which is the potential's less what the bare slabs gain in DFT.", "check_against_measurements": {"summary": "The works were compared with published values for 30 pairs. The 6 pairs of solid elements, whose values rest on estimated surface energies, were 0.27 J/m² off (root mean square), but the 24 of a metal on a carbide, nitride or boride, mostly measured as liquid drops and then raised by 28% (the median by which the solid metals' calculated surface energies exceed their liquids' measured surface tensions), were 1.3 J/m² too high on average, and their differences hardly beat predicting none (1.15 against 1.26 J/m²). The work functions of 41 faces, nearly all of elements, were 0.31 eV off, and 0.11 eV too low on average. Works between other compounds, and the distance, are unchecked. About a fifth of the library was added after this comparison: most of its magnets, ordered alloys and semimetals, every crystal of over 24 atoms, and those with Pr, Nd or a noble gas.", "properties": {"work of separation": {"bar": "missed, with an error in a change of 1.18 J/m², against a bar of 0.45 and 1.44 for predicting no change", "least_change_taken_as_resolved": "1.45 J/m²"}, "contact potential": {"bar": "missed, with an error in a change of 0.41 eV, against a bar of 0.30 and 0.82 for predicting no change", "least_change_taken_as_resolved": "0.45 eV"}}}, "warnings": ["The 4f electrons of Nd are held in the core, as for a trivalent atom, by pslibrary's PAW files with an added f projector that was set by agreement with VASP.", "Nothing tests how far the two crystals would react in time, or whether this interface could be grown. Other faces, endings or oxygen contents can give very different values."], "caution": "Some of these results are doubtful; see the notes after them.", "substrate": {"formula": "NdPt2", "space_group": "Fd-3m", "lattice_lengths_A": [7.74, 7.74, 7.74], "face": "(100)", "cells_in_the_ending": 1, "outer_planes_before_relaxing": "Pt₂, Nd at 1.0 Å, Pt₂ at 1.9 Å, Nd at 2.9 Å", "on_the_relaxed_bare_face": "each element's outermost atom lies at a depth of 0.0 Å for Pt and 0.5 Å for Nd", "bare_work_function_eV": 4.3}, "film": {"formula": "ScAl3", "space_group": "Pm-3m", "lattice_lengths_A": [4.079, 4.079, 4.079], "face": "(100)", "cells_in_the_ending": 1, "outer_planes_before_relaxing": "Al₂, ScAl at 2.0 Å", "on_the_relaxed_bare_face": "each element's outermost atom lies at a depth of 0.0 Å for Al and 2.1 Å for Sc", "note": "The lattice lengths are the unstrained crystal's, and the bare levels the strained film's.", "bare_work_function_eV": 4.43}, "fit": "9 cells of ScAl₃(100) on 5 of NdPt₂(100), with [001] along [01-3], in 149.8 Å² and 198 atoms; the film is strained by +0.0% and +0.0% in the plane and +0.2% along its normal", "values": {"work_of_separation_J_per_m2": 3.32, "shortest_distance_across_A": 2.43, "contact_potential_eV": 0.14}, "standard_errors": {}, "definitions": {"work_of_separation_J_per_m2": "The energy to part the interface into two relaxed slabs, with the film still strained.", "shortest_distance_across_A": "The shortest distance between an atom of the substrate and one of the film.", "contact_potential_eV": "The film's work function less the substrate's, on the bare faces that join."}, "search": ["the learned potential PET-MAD, with D3's dispersion, relaxed 48 placings of 6 pairs of endings, and has a work of separation of 3.42 J/m² for this one", "NdPt₂ ends, before relaxing and in one cell of its face, in Pt₂, Nd at 1.0 Å, Pt₂ at 1.9 Å, Nd at 2.9 Å", "ScAl₃ ends, before relaxing and in one cell of its face, in Al₂, ScAl at 2.0 Å", "the potential has no spin, and was given La in place of Nd"], "other_endings": ["in the same DFT with ScAl₃ ending in ScAl, Al₂ at 2.0 Å, which ranks 0.48 J/m² behind: contact potential −0.49 eV and work of separation 2.80 J/m², with a bare work function of 3.80 eV for ScAl₃ and Al–Pt nearest across (its joined cell's furthest atom, of Al, moved 0.55 Å)", "in the same DFT with NdPt₂ ending in Pt, Nd at 1.0 Å, Pt₂ at 1.9 Å, Nd at 2.9 Å (the cut goes through a plane of Pt₂, and leaves it partly filled, with Pt), which ranks 0.68 J/m² behind: contact potential +0.71 eV and work of separation 2.70 J/m², with a bare work function of 3.73 eV for NdPt₂ and Al–Pt nearest across (its joined cell's furthest atom, of Al, moved 2.12 Å; less sure, for a rearranged joined cell and the start of a reaction or of mixing)"], "bonding": "shortest distance across 2.43 Å (Al–Pt, the film's atom first); contacts within 1.17 times their covalent radii and 0.7 Å of both atoms' shortest: Al–Pt 23.4 per nm² at 2.43–2.80 Å, Al–Nd 4.7 per nm² at 2.95–3.20 Å", "structure": {"cell_A": [[5.473, 10.946, 0.0], [-10.946, 5.473, 0.0], [0.0, 0.0, 36.0]], "symbols": "Nd Pt Pt Nd Pt Pt Nd Pt Pt Nd Pt Pt Nd Pt Pt Nd Pt Pt Nd Pt Pt Nd Pt Pt Nd Pt Pt Nd Pt Pt Nd Pt Pt Nd Pt Pt Nd Pt Pt Nd Pt Pt Nd Pt Pt Nd Pt Pt Nd Pt Pt Nd Pt Pt Nd Pt Pt Nd Pt Pt Nd Pt Pt Nd Pt Pt Nd Pt Pt Nd Pt Pt Nd Pt Pt Nd Pt Pt Nd Pt Pt Nd Pt Pt Nd Pt Pt Nd Pt Pt Sc Al Al Al Sc Al Al Al Sc Al Al Al Sc Al Al Al Sc Al Al Al Sc Al Al Al Sc Al Al Al Sc Al Al Al Sc Al Al Al Sc Al Al Al Sc Al Al Al Sc Al Al Al Sc Al Al Al Sc Al Al Al Sc Al Al Al Sc Al Al Al Sc Al Al Al Sc Al Al Al Sc Al Al Al Sc Al Al Al Sc Al Al Al Sc Al Al Al Sc Al Al Al Sc Al Al Al Sc Al Al Al Sc Al Al Al Sc Al Al Al", "substrate_atoms": 90, "positions_from_the_learned_potential_A": [[-2.74, 8.22, 6.57], [-1.32, 5.47, 7.54], [-4.16, 5.48, 7.54], [-5.48, 8.21, 8.51], [-2.74, 6.85, 9.44], [-2.74, 9.57, 9.44], [-5.47, 5.48, 10.46], [-4.1, 8.21, 11.43], [-1.36, 8.21, 11.42], [-2.77, 5.55, 12.5], [-5.53, 9.58, 13.34], [-5.5, 6.88, 13.37], [-2.74, 8.45, 14.37], [-1.42, 5.35, 15.14], [-3.91, 6.27, 15.54], [-5.69, 8.5, 16.48], [-2.84, 8.02, 17.77], [-3.71, 10.79, 17.66], [-2.74, 13.69, 6.57], [-1.32, 10.94, 7.54], [-4.16, 10.95, 7.54], [-5.48, 13.68, 8.51], [-2.74, 12.33, 9.44], [-2.74, 15.04, 9.44], [-5.47, 10.95, 10.46], [-4.1, 13.68, 11.43], [-1.36, 13.68, 11.42], [-2.73, 11.09, 12.39], [-5.43, 15.02, 13.45], [-5.54, 12.33, 13.32], [-2.2, 13.57, 14.82], [-1.36, 10.84, 15.33], [-4.07, 11.08, 15.09], [-5.18, 13.66, 16.46], [-0.93, 11.9, 17.79], [-2.15, 14.73, 17.49], [-8.22, 8.22, 6.57], [-6.79, 5.47, 7.54], [-9.63, 5.48, 7.54], [-0.01, 2.74, 8.51], [-8.21, 6.85, 9.44], [-8.22, 9.57, 9.44], [0.0, 0.01, 10.46], [-9.57, 8.21, 11.43], [-6.83, 8.21, 11.42], [-8.2, 5.36, 12.56], [0.08, 4.07, 13.38], [0.0, 1.33, 13.46], [-8.37, 8.15, 14.53], [-6.79, 5.68, 15.42], [-9.5, 5.36, 15.43], [-0.38, 2.66, 16.53], [-8.29, 6.52, 17.7], [-8.76, 9.38, 17.42], [2.73, 8.22, 6.57], [-6.79, 10.94, 7.54], [1.32, 5.48, 7.54], [-0.01, 8.21, 8.51], [2.73, 6.85, 9.44], [2.73, 9.57, 9.44], [0.0, 5.48, 10.46], [1.37, 8.21, 11.43], [-6.83, 13.68, 11.42], [2.72, 5.47, 12.48], [0.02, 9.55, 13.36], [0.03, 6.84, 13.37], [2.82, 8.22, 14.56], [-6.88, 10.92, 15.28], [1.35, 5.55, 15.39], [0.04, 8.17, 16.41], [3.16, 6.83, 17.41], [2.77, 9.68, 17.64], [-2.74, 2.74, 6.57], [4.16, 10.94, 7.54], [1.32, 10.95, 7.54], [-0.01, 13.68, 8.51], [-2.74, 1.38, 9.44], [-2.74, 4.09, 9.44], [0.0, 10.95, 10.46], [-4.1, 2.74, 11.43], [-1.36, 2.74, 11.42], [2.76, 10.82, 12.45], [-5.38, 4.14, 13.49], [0.07, 12.27, 13.38], [-2.76, 2.63, 14.26], [4.1, 10.88, 15.42], [1.36, 10.81, 15.35], [-4.71, 3.95, 16.69], [2.35, 12.46, 17.26], [-1.9, 5.35, 17.71], [-6.44, 9.93, 29.4], [-3.7, 10.84, 29.43], [-5.53, 11.75, 27.39], [-4.61, 9.02, 27.39], [-6.44, 9.93, 25.32], [-3.7, 10.84, 25.33], [-5.51, 11.77, 23.29], [-4.6, 9.01, 23.31], [-6.41, 9.93, 21.35], [-3.69, 10.86, 21.18], [-5.67, 11.6, 18.96], [-4.57, 9.06, 19.31], [-4.62, 13.58, 29.4], [-1.88, 14.49, 29.43], [-3.7, 15.4, 27.39], [-2.79, 12.67, 27.39], [-4.62, 13.57, 25.32], [-1.88, 14.49, 25.33], [-3.7, 15.39, 23.28], [-2.78, 12.68, 23.26], [-4.65, 13.59, 21.23], [-1.93, 14.51, 21.2], [-3.94, 15.55, 19.07], [-2.96, 12.8, 18.96], [-8.27, 6.28, 29.4], [-5.53, 7.19, 29.43], [-7.35, 8.11, 27.39], [-6.44, 5.37, 27.39], [-8.26, 6.28, 25.32], [-5.53, 7.19, 25.33], [-7.35, 8.09, 23.31], [-6.44, 5.35, 23.28], [-8.28, 6.3, 21.28], [-5.53, 7.18, 21.26], [-7.3, 8.25, 19.24], [-6.45, 5.47, 19.09], [-2.79, 8.1, 29.4], [-0.05, 9.02, 29.43], [-1.88, 9.93, 27.39], [-0.96, 7.2, 27.39], [-2.79, 8.1, 25.32], [-0.05, 9.01, 25.33], [-1.88, 9.95, 23.28], [-0.98, 7.2, 23.3], [-2.78, 8.1, 21.31], [-0.06, 9.04, 21.21], [-1.78, 9.89, 19.04], [-0.97, 7.14, 19.26], [-0.97, 11.75, 29.4], [1.77, 12.67, 29.43], [-0.06, 13.58, 27.39], [0.86, 10.84, 27.39], [-0.97, 11.75, 25.32], [1.77, 12.66, 25.33], [-0.06, 13.57, 23.26], [0.86, 10.85, 23.27], [-0.96, 11.75, 21.2], [1.8, 12.65, 21.17], [-0.18, 13.67, 19.25], [0.97, 10.87, 18.93], [-4.62, 4.46, 29.4], [-1.88, 5.37, 29.43], [-3.7, 6.28, 27.39], [-2.79, 3.55, 27.39], [-4.62, 4.45, 25.32], [-1.88, 5.37, 25.33], [-3.71, 6.25, 23.28], [-2.8, 3.53, 23.26], [-4.63, 4.43, 21.21], [-1.89, 5.33, 21.17], [-3.81, 6.21, 19.12], [-2.69, 3.35, 19.0], [0.85, 6.28, 29.4], [3.59, 7.19, 29.43], [1.77, 8.11, 27.39], [2.68, 5.37, 27.39], [0.86, 6.28, 25.32], [-7.35, 12.66, 25.33], [1.77, 8.12, 23.3], [2.68, 5.37, 23.32], [0.83, 6.29, 21.34], [3.57, 7.18, 21.29], [1.69, 7.99, 19.18], [2.67, 5.38, 19.34], [2.68, 9.93, 29.4], [5.42, 10.84, 29.43], [3.59, 11.75, 27.39], [4.51, 9.02, 27.39], [2.68, 9.93, 25.32], [-5.53, 16.31, 25.33], [3.57, 11.75, 23.28], [4.51, 9.03, 23.28], [2.67, 9.93, 21.23], [5.42, 10.83, 21.25], [3.84, 11.63, 19.05], [-6.53, 14.24, 19.21], [-0.97, 2.63, 29.4], [1.77, 3.55, 29.43], [-0.06, 4.46, 27.39], [0.86, 1.72, 27.39], [-0.97, 2.63, 25.32], [-9.17, 9.01, 25.33], [-0.07, 4.44, 23.3], [0.85, 1.7, 23.3], [-0.93, 2.6, 21.26], [-9.16, 9.04, 21.3], [0.07, 4.58, 19.05], [0.95, 1.95, 19.23]], "relaxed_positions_A": [[-2.74, 8.22, 6.57], [-1.32, 5.47, 7.54], [-4.16, 5.48, 7.54], [-5.48, 8.21, 8.51], [-2.74, 6.85, 9.44], [-2.74, 9.57, 9.44], [-5.47, 5.48, 10.46], [-4.1, 8.21, 11.43], [-1.36, 8.21, 11.42], [-2.75, 5.54, 12.41], [-5.51, 9.58, 13.29], [-5.51, 6.86, 13.31], [-2.74, 8.37, 14.3], [-1.35, 5.44, 15.09], [-3.93, 5.99, 15.34], [-5.66, 8.32, 16.33], [-2.86, 8.03, 17.55], [-3.78, 10.8, 17.63], [-2.74, 13.69, 6.57], [-1.32, 10.94, 7.54], [-4.16, 10.95, 7.54], [-5.48, 13.68, 8.51], [-2.74, 12.33, 9.44], [-2.74, 15.04, 9.44], [-5.47, 10.95, 10.46], [-4.1, 13.68, 11.43], [-1.36, 13.68, 11.42], [-2.73, 11.02, 12.34], [-5.45, 15.02, 13.39], [-5.53, 12.31, 13.32], [-2.37, 13.57, 14.54], [-1.35, 10.87, 15.26], [-4.06, 10.98, 15.06], [-5.26, 13.6, 16.36], [-1.05, 11.99, 17.67], [-2.4, 14.77, 17.19], [-8.22, 8.22, 6.57], [-6.79, 5.47, 7.54], [-9.63, 5.48, 7.54], [-0.01, 2.74, 8.51], [-8.21, 6.85, 9.44], [-8.22, 9.57, 9.44], [0.0, 0.01, 10.46], [-9.57, 8.21, 11.43], [-6.83, 8.21, 11.42], [-8.21, 5.39, 12.48], [0.08, 4.09, 13.35], [0.01, 1.34, 13.41], [-8.34, 8.14, 14.38], [-6.83, 5.63, 15.3], [-9.52, 5.35, 15.33], [-0.28, 2.72, 16.43], [-8.34, 6.55, 17.57], [-8.56, 9.43, 17.16], [2.73, 8.22, 6.57], [-6.79, 10.94, 7.54], [1.32, 5.48, 7.54], [-0.01, 8.21, 8.51], [2.73, 6.85, 9.44], [2.73, 9.57, 9.44], [0.0, 5.48, 10.46], [1.37, 8.21, 11.43], [-6.83, 13.68, 11.42], [2.74, 5.48, 12.43], [-0.02, 9.56, 13.3], [0.02, 6.85, 13.3], [2.81, 8.24, 14.43], [-6.86, 10.85, 15.24], [1.39, 5.6, 15.26], [0.06, 8.2, 16.28], [3.06, 6.85, 17.24], [2.74, 9.7, 17.53], [-2.74, 2.74, 6.57], [4.16, 10.94, 7.54], [1.32, 10.95, 7.54], [-0.01, 13.68, 8.51], [-2.74, 1.38, 9.44], [-2.74, 4.09, 9.44], [0.0, 10.95, 10.46], [-4.1, 2.74, 11.43], [-1.36, 2.74, 11.42], [2.77, 10.87, 12.43], [-5.38, 4.13, 13.45], [0.08, 12.28, 13.36], [-2.73, 2.7, 14.2], [4.11, 10.9, 15.32], [1.38, 10.81, 15.25], [-4.92, 3.72, 16.58], [2.48, 12.46, 17.05], [-1.97, 5.28, 17.6], [-6.49, 9.93, 29.31], [-3.75, 10.84, 29.34], [-5.58, 11.75, 27.3], [-4.66, 9.02, 27.3], [-6.49, 9.93, 25.23], [-3.75, 10.84, 25.24], [-5.56, 11.76, 23.19], [-4.64, 9.01, 23.19], [-6.48, 9.92, 21.23], [-3.76, 10.86, 20.99], [-5.74, 11.63, 18.9], [-4.65, 9.02, 19.16], [-4.67, 13.58, 29.31], [-1.93, 14.49, 29.34], [-3.75, 15.4, 27.3], [-2.84, 12.67, 27.3], [-4.66, 13.58, 25.23], [-1.92, 14.49, 25.24], [-3.75, 15.4, 23.18], [-2.83, 12.66, 23.16], [-4.69, 13.59, 21.14], [-1.97, 14.51, 21.09], [-3.94, 15.54, 18.99], [-3.02, 12.88, 18.85], [-8.31, 6.28, 29.31], [-5.58, 7.2, 29.34], [-7.4, 8.11, 27.3], [-6.48, 5.37, 27.3], [-8.31, 6.28, 25.23], [-5.57, 7.19, 25.24], [-7.4, 8.09, 23.21], [-6.48, 5.35, 23.18], [-8.3, 6.3, 21.15], [-5.56, 7.18, 21.09], [-7.33, 8.25, 19.09], [-6.54, 5.38, 18.94], [-2.84, 8.11, 29.31], [-0.1, 9.02, 29.34], [-1.93, 9.93, 27.3], [-1.01, 7.2, 27.3], [-2.84, 8.1, 25.23], [-0.1, 9.02, 25.24], [-1.92, 9.93, 23.16], [-1.03, 7.2, 23.19], [-2.82, 8.1, 21.14], [-0.11, 9.02, 21.04], [-1.78, 9.88, 18.87], [-1.01, 7.12, 19.09], [-1.02, 11.75, 29.31], [1.72, 12.67, 29.34], [-0.1, 13.58, 27.3], [0.81, 10.84, 27.3], [-1.01, 11.75, 25.23], [1.72, 12.66, 25.24], [-0.1, 13.57, 23.16], [0.81, 10.84, 23.16], [-1.02, 11.73, 21.09], [1.75, 12.66, 21.04], [-0.19, 13.63, 19.24], [0.93, 10.96, 18.76], [-4.67, 4.46, 29.31], [-1.93, 5.37, 29.34], [-3.75, 6.28, 27.3], [-2.84, 3.55, 27.3], [-4.66, 4.45, 25.23], [-1.92, 5.37, 25.24], [-3.75, 6.27, 23.17], [-2.85, 3.54, 23.16], [-4.67, 4.45, 21.09], [-1.93, 5.33, 21.0], [-3.89, 6.23, 18.94], [-2.74, 3.31, 18.89], [0.81, 6.28, 29.31], [3.55, 7.2, 29.34], [1.72, 8.11, 27.3], [2.64, 5.37, 27.3], [0.81, 6.28, 25.23], [-7.4, 12.66, 25.24], [1.72, 8.12, 23.19], [2.63, 5.37, 23.22], [0.79, 6.3, 21.22], [3.53, 7.17, 21.15], [1.65, 8.01, 19.05], [2.59, 5.38, 19.2], [2.63, 9.93, 29.31], [5.37, 10.84, 29.34], [3.55, 11.75, 27.3], [4.46, 9.02, 27.3], [2.63, 9.93, 25.23], [-5.57, 16.31, 25.24], [3.53, 11.75, 23.18], [4.45, 9.03, 23.19], [2.61, 9.93, 21.11], [5.37, 10.84, 21.12], [3.79, 11.64, 18.96], [-6.56, 14.28, 19.11], [-1.02, 2.63, 29.31], [1.72, 3.55, 29.34], [-0.1, 4.46, 27.3], [0.81, 1.72, 27.3], [-1.01, 2.63, 25.23], [-9.22, 9.02, 25.24], [-0.11, 4.45, 23.2], [0.81, 1.71, 23.2], [-0.99, 2.61, 21.16], [-9.21, 9.04, 21.17], [-0.01, 4.53, 19.01], [0.9, 1.89, 19.15]], "largest_force_eV_per_A": 0.043}, "notes_on_the_results": {"warnings": ["The joined cell has rearranged, moving an atom of Pt in NdPt₂ by 1.8 Å, and another search could end elsewhere."]}, "run_times": ["structure search with the learned potential PET-MAD and D3 (198 atoms): 598 s on 16 vCPUs (AMD EPYC).", "r²SCAN+rVV10 relaxation of a slab in our DFT code, 7 runs (90 to 198 atoms): 64 to 816 s each on 16 vCPUs (AMD EPYC, Intel Xeon).", "r²SCAN+rVV10 single point of a slab in our DFT code, 3 runs (198 atoms): 364 to 579 s each on 60 vCPUs (AMD EPYC, Intel Xeon).", "r²SCAN+rVV10 single point of a slab in our DFT code, 4 runs (90 to 108 atoms): 80 to 397 s each on 16 vCPUs (AMD EPYC)."]}